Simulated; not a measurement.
{"formula": "Na2PtH6", "space_group": "Fm-3m", "property": "spin–orbit splittings at the band edges", "method": {"name": "r²SCAN with spin–orbit coupling", "program": "dft", "known_error": "In our tests on 11 semiconductors with no atom heavier than tellurium, r²SCAN's split-off energies were typically 5% under the measured ones (in Carrier and Wei, arXiv:cond-mat/0403409), while its gaps are usually too narrow, and its spin splittings have had only one test against measurement (Sakano et al., arXiv:1205.3005)."}, "notes": ["The bands, and so the gap, were made self-consistent with spin–orbit coupling, with no atom moved.", "The crystal has an inversion, which with time reversal keeps every level twofold, so no band's spins are split.", "The remaining notes are on the crystal's structure and ground state.", "The gap in r²SCAN is typically 20 to 30% too narrow, by our tests.", "With spin–orbit coupling a gap in r²SCAN is usually too narrow, so it needn't be nearer the real one than the gap without."], "values": {"r²SCAN_gap_without_the_coupling_eV": 3.98, "r²SCAN_gap_with_the_coupling_eV": 3.83, "valence_top_at": "L", "conduction_bottom_at": "X", "valence_spin_splitting_meV": 0, "valence_spin_splitting_coefficient_α_eV_Å": 0, "conduction_spin_splitting_meV": 0, "conduction_spin_splitting_coefficient_α_eV_Å": 0}, "structure": {"cell": {"a": 7.266}, "sites": [["Na", "8c", 0.25, 0.25, 0.25], ["Pt", "4a", 0, 0, 0], ["H", "24e", 0.2251, 0, 0]], "relaxed_in": "r²SCAN", "starting_structure": "a calculated one from the Materials Project"}, "ground_state": {"method": "r²SCAN", "program": "dft", "energy_above_hull_meV_per_atom": 0, "magnetic_order": "none"}, "notes_on_the_results": {"notes": ["Without the coupling, neither edge is a threefold level that lies clear of the other bands, so no split-off energy is given."]}, "run_times": {"this_property": ["r²SCAN+SOC single point with band energies (9 atoms, 5×5×5 k-mesh, with a search for the band edges over many further k-points): 4 s on 16 vCPUs (AMD EPYC)."]}}